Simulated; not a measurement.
{"formula": "Nd2Zr2O7", "space_group": "Fd-3m", "property": "relaxed structure and ground state", "method": {"name": "PBE+D3", "program": "our DFT code", "in_general": "The crystal is relaxed with density functional theory in our DFT code, a plane-wave PAW code, using PBE+D3, with spin. That is PBE, a GGA functional, with the D3(BJ) correction for dispersion forces. DFT starts from a learned potential's guess (PET-MAD or PET-OMat) where that lies near the starting structure, and from the starting structure too where the guess goes far. A few collinear magnetic orders are tried wherever a moment survives, and the relaxation keeps the starting symmetry unless such an order lowers it. All this is at 0 K, for perfectly ordered crystals, without zero-point energy, spin–orbit coupling or a Hubbard U.", "caveats": ["Holding 4f in the core can leave false steps in formation energy against La and Lu, which keep it in the valence. We haven't measured them in PBE+D3. A frozen 4f shell overstates the lanthanides' contraction. In our r²SCAN tests against measured cells, insulators' volumes were typically 2% too large with Pr or Nd and 1 to 2% too small with Dy to Tm, against 0.5% too large with Y, La or Lu.", "Our PAW files hold the 4f electrons of Nd in the core, as those of a trivalent ion, so its 4f moments and levels are left out unless a method treats that shell by name."]}, "notes": ["Nd is calculated as trivalent, with its 4f electrons held in the core, so their moment and levels are left out. Its PAW file is pslibrary's, regenerated by Quantum ESPRESSO 7.5's atomic code with an added f projector that was set by agreement with VASP.", "Holding 4f in the core can leave false steps in formation energy against La and Lu, which keep it in the valence. We haven't measured them in PBE+D3. A frozen 4f shell overstates the lanthanides' contraction. In our r²SCAN tests against measured cells, insulators' volumes were typically 2% too large with Pr or Nd and 1 to 2% too small with Dy to Tm, against 0.5% too large with Y, La or Lu."], "structure": {"origin_choice": 2, "cell": {"a": 10.703}, "sites": [["Nd", "16c", 0, 0, 0], ["Zr", "16d", 0.5, 0.5, 0.5], ["O", "8a", 0.125, 0.125, 0.125], ["O", "48f", 0.4153, 0.125, 0.125]], "relaxed_in": "PBE+D3", "starting_structure": "a measured one from the Crystallography Open Database", "before_relaxation": {"space_group": "Fd-3m", "origin_choice": 2, "cell": {"a": 10.684}, "sites": [["Nd", "16c", 0, 0, 0], ["Zr", "16d", 0.5, 0.5, 0.5], ["O", "8a", 0.125, 0.125, 0.125], ["O", "48f", 0.4154, 0.125, 0.125]]}}, "values": {"volume_Å3_per_atom": 13.93, "density_g_per_cm3": 6.32, "formation_energy_eV_per_atom": -3.491, "band_gap_eV": 3.55, "least_direct_gap_eV": 3.57, "magnetic_order_without_4f_moments": "none"}, "measured": ["Measured at an unlisted temperature: a = 10.684 Å (Physica Status Solidi, Sectio B: Basic Research 101, 765, 1980; COD 1530978). The relaxed volume is 0.5% larger. In the measured cell, the relaxed fractional coordinates put every atom within 0.01 Å of its measured place."], "notes_on_the_results": {"notes": ["Relaxed Nd₂Zr₂O₇: space group Fd-3m, 22 atoms in the primitive cell, 13.93 Å³ per atom, 6.32 g/cm³", "Neighbours: Nd has 8 O (2 at 2.32 and 6 at 2.59 Å). Zr has 6 O at 2.10 Å [ZrO₆ octahedron, angles 82 to 98°]. O1 has 4 Nd at 2.32 Å. O2 has 2 Zr at 2.10 Å (129° apart) and 2 Nd at 2.59 Å. The shortest Nd–Nd distance is 3.78 Å, Nd–Zr 3.78 Å and Zr–Zr 3.78 Å.", "Formation energy: −3.491 eV per atom, from double hcp Nd (space group P6_3/mmc), hcp Zr (space group P6_3/mmc) and O₂ molecules.", "Magnetism: no moments survive from a start with parallel spins. Nd's 4f moment is left out, since its 4f electrons are held in the core.", "Band gap (PBE+D3): 3.55 eV, indirect, from X to Γ. The least direct gap is 3.57 eV, at Γ."]}, "run_times": {"this_calculation": ["The learned potential PET-OMat, first guess at the structure, which DFT may not use (22 atoms): 9 s on 4 vCPUs (AMD EPYC).", "Our DFT code, PBE+D3 single point, 2 runs (22 atoms): 8 s (3×3×3 k-mesh, spin-polarised) and 9 s (5×5×5 k-mesh) on 4 vCPUs (AMD EPYC).", "Our DFT code, PBE+D3 relaxation (22 atoms, 3×3×3 k-mesh, 5 steps): 43 s on 4 vCPUs (AMD EPYC).", "Our DFT code, PBE+D3 single point with band energies, 2 runs (22 atoms, 3×3×3 k-mesh): 7 s (bands at 5 k-points) and 10 s (bands at 20 k-points) on 4 vCPUs (AMD EPYC).", "s-dftd3, D3 dispersion energies at several volumes (22 atoms): 1 s on 4 vCPUs (AMD EPYC).", "Together these used 5.8 vCPU-minutes."]}}